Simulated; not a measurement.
{"formula": "CsTiF4", "space_group": "P4/nmm", "property": "surface energy and band edges", "of": {"face": "(0 0 1)", "termination": "Cs, with half a plane of Cs at 0.40 Å and 4 F at 1.79 Å beneath it as cut"}, "method": {"name": "r²SCAN+U (U = 1.4 eV on Ti) on a slab", "program": "dft"}, "notes": ["The cut isn't flat, but goes round some atoms.", "The cut breaks 43.8 Cs–F (3.18 to 3.45 Å) bonds per nm², for the two new faces together.", "In the slab, the orbitals that have a U started from the crystal's own filling. The free atoms were slightly shaken. The outer ions' other fillings weren't searched, and one may lie lower.", "The slab is bare and stoichiometric. A learned potential (PET-OMat) chose its cut and starting positions, from which r²SCAN+U relaxed it.", "The remaining notes are on the crystal's structure and ground state.", "In our tests on five chlorides and bromides, the gap in r²SCAN with a U was up to 1.5 eV too narrow. We have tested no fluoride, whose gap may be several eV too narrow.", "r²SCAN+U can choose the wrong magnetic order, or give one to a crystal that really has none.", "A U can give moments to a compound with one d electron that really has none, as it does the metal SrVO₃, and VO₂, whose ions really pair."], "caution": "Some of these results are doubtful; see the notes after them.", "values": {"surface_energy_J_per_m2": null, "ionisation_energy_eV": null, "electron_affinity_eV": null}, "structure": {"origin_choice": 2, "cell": {"a": 7.994, "c": 6.478}, "sites": [["Cs", "2a", 0.75, 0.25, 0], ["Cs", "2c", 0.25, 0.25, 0.0618], ["Ti", "4e", 0, 0, 0.5], ["F", "8i", 0.25, 0.5047, 0.4389], ["F", "8j", 0.0369, 0.0369, 0.7848]], "relaxed_in": "r²SCAN+U (U = 1.4 eV on Ti)", "starting_structure": "a measured one from the Crystallography Open Database", "slab": {"atoms": 48, "thickness_A": 13.0, "surface_cell": {"a": 7.99, "b": 7.99, "gamma": 90.0}}}, "ground_state": {"method": "r²SCAN+U", "program": "dft", "energy_above_hull_meV_per_atom": 0, "magnetic_order": "antiferromagnetic"}, "notes_on_the_results": {"notes": ["The slab, or the cell that it's set against, may not have kept the crystal's state of spins and orbitals. More than 3.5 Å below the face, neighbouring atoms move 1.2 Å against each other as the slab relaxes, so it may no longer be a piece of this crystal. So its figures are unreliable, and none is given as a value."], "on_the_method": {"known_error": "None applies, since it gives no value."}}, "run_times": {"this_property": ["The learned potential PET-OMat, first guess at the structure, which DFT may not use (24 atoms): 8 s on 4 vCPUs (AMD EPYC).", "The learned potential PET-OMat, screening and relaxations of candidate slabs, 4 runs: from 3.0 min (at most 96 atoms, 1 face) to 7.9 min (at most 96 atoms, 10 faces) on 16 vCPUs, summing to 21 min.", "r²SCAN+U relaxation in a fixed cell, 11 runs (spin-polarised): from 33 s (24 atoms, 36 k-points, 5 steps) to 9.5 min (96 atoms, 6 k-points, cell with vacuum, 9 steps) on 16 vCPUs, summing to 32 min.", "r²SCAN+U single point (24 atoms, 36 k-points, spin-polarised): 25 s on 4 vCPUs (AMD EPYC).", "r²SCAN+U single point, 15 runs (spin-polarised): from 14 s (24 atoms, 48 k-points) to 3.6 min (72 atoms, 12 k-points, cell with vacuum) on 16 vCPUs, summing to 21 min.", "r²SCAN+U single point with band energies, 3 runs (72 atoms, bands at 20 k-points, spin-polarised, cell with vacuum): from 3.3 min to 4.0 min (both of those: 12 k-points) on 16 vCPUs, summing to 11 min.", "r²SCAN+U single point with band energies (24 atoms, 16 k-points, bands at 1 k-point, spin-polarised): 20 s on 4 vCPUs (AMD EPYC).", "HSE06 single point (24 atoms, 16 k-points, spin-polarised): 30 s on 16 vCPUs (AMD EPYC).", "HSE06 single point, 3 runs (48 atoms, 4 k-points, spin-polarised, cell with vacuum): 51 to 61 min each on 16 vCPUs, summing to 2.7 h.", "Together these used 67 vCPU-hours.", "These runs were for 5 cuts of its faces together."]}}